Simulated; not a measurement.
{"material": "amorphous Ta₂Ti₂O₉ on GaSb", "family": "amorphous insulators on silicon, germanium and other cubic channels", "design": {"channel": "GaSb", "host": "Ta", "guest": "Ti", "share": 0.5, "nitrogen": 0}, "what": "one periodic stack of amorphous Ta₂Ti₂O₉ and GaSb(001), with two interfaces", "formula": "Ga48Ta24Ti24O120Sb40", "method": "A stack is periodic, with two abrupt interfaces on GaSb(001), and has no native oxide, interlayer, hydrogen or fixed charge. Both of the channel's faces end in Ga. The insulator has just enough extra anions to take the electrons of the faces' cut bonds. The insulator was melted and quenched between the faces by the learned potential PET-MAD, with every mass set to 25 u, under restraints that keep the channel whole, its back bonds free of anions, the anions apart and the film unpolarised. Then r²SCAN relaxed it for up to about eight steps at one k-point, with the channel's inner planes held, and lined up the two sides by the potentials at their atoms. The insulator's edges are medians over 6 cells of the glass alone, which PET-MAD quenched and r²SCAN relaxed. They are from PBE0 with 1/ε∞ of exact exchange, in one snapshot of PET-MAD's zero-point and 300 K vibrations. The channel's edges are HSE06's at r²SCAN's lattice, with the valence edge raised as spin–orbit coupling raises r²SCAN's. The code is our DFT code, but for the channel's lattice and spin–orbit shift and the glass's ε∞, which are VASP's.", "check_against_measurements": {"summary": "This method failed its check, against internal photoemission from one group on 12 channels and photoemission from seven groups on silicon. Between channels, a change in the insulator's conduction edge over the channel's valence edge was 0.68 eV off (root mean square), where 0.5 was allowed and predicting no change gives 0.70. A change of insulator was 0.69 eV off for electrons, against 0.64, and 0.87 for holes, against 0.92. Without silica, both were about twice as far off as predicting no change. Against internal photoemission, the conduction edges of insulators other than silica lay 0.5 eV too low on silicon, on average, and 0.5 eV too high on germanium. Barriers for holes were 0.7 eV too high on average, and Al₂O₃'s and HfO₂'s on silicon 0.9 to 2.3 eV too high. Nine of the alloy channels weren't compared, SiGe among them. The channel's gap, which the barrier for electrons subtracts, is unchecked, as are the density, the permittivity and the bonds.", "properties": {}}, "caveats": ["The potential feels no long-range field, and it sets where the ions near the interface end up, and so the interface's dipole. Melting eight pairs again in r²SCAN moved their mean barriers by up to 0.7 eV, and the standard errors leave that out.", "A stack has a gap if r²SCAN gives it over 0.3 eV at its one k-point. The others are averaged in, and the mean is unsound if they are the majority.", "By our own rule, a cell is partly crystallised if its cations' strongest Bragg peak is over half a perfect crystal's. Glassy ones have 0.15 to 0.4 of it, and some lie between.", "The hybrid's gaps of these glasses can miss those of real films by about 2 eV either way. Silica's is 9.9 eV against a measured 8.9 (Afanas'ev and Stesmans, 2000)."], "this_stack": {"electron_barrier_ev": 0.801, "hole_barrier_ev": 3.833, "r2scan_gap_at_one_k_point_ev": 0.601}, "mean_of_all_stacks": {"electron_barrier_ev": 1.053, "hole_barrier_ev": 3.582, "percent_with_a_gap": 100.0}, "partly_crystallised": false, "strongest_bragg_peak_of_the_cations": 0.183, "mean_atom_of_the_channel_faces": {"bonds_to_insulator_anions": 2.0, "bonds_to_insulator_cations": 0.062, "bonds_along_the_face": 0.0, "share_with_under_four_bonds": 0.0}, "largest_force_left_ev_angstrom": 0.107, "quench_ps": 14.1, "structure_from_learned_potential": {"lattice_angstrom": [[12.272, 0.0, 0.0], [0.0, 12.272, 0.0], [0.0, 0.0, 34.054]], "sites_fractional": [["Ga", 0.9863, 0.0129, 0.4581], ["Ga", 0.2488, 0.2527, 0.4592], ["Ga", 0.9737, 0.4742, 0.4532], ["Ga", 0.2733, 0.7786, 0.4553], ["Ga", 0.4645, 0.9696, 0.4545], ["Ga", 0.7713, 0.292, 0.4525], ["Ga", 0.5293, 0.5543, 0.4484], ["Ga", 0.7364, 0.7393, 0.4363], ["Sb", 0.1231, 0.3712, 0.4095], ["Sb", 0.3661, 0.1213, 0.411], ["Sb", 0.1139, 0.8762, 0.412], ["Sb", 0.3706, 0.6371, 0.4055], ["Sb", 0.6217, 0.3865, 0.4072], ["Sb", 0.8653, 0.1311, 0.4091], ["Sb", 0.6117, 0.8825, 0.4032], ["Sb", 0.8777, 0.613, 0.402], ["Ga", 0.9993, 0.2478, 0.3628], ["Ga", 0.2426, 0.9967, 0.3641], ["Ga", 0.002, 0.7505, 0.3623], ["Ga", 0.2488, 0.4972, 0.363], ["Ga", 0.4957, 0.2481, 0.3643], ["Ga", 0.7494, 0.0022, 0.3616], ["Ga", 0.4976, 0.7502, 0.3589], ["Ga", 0.7473, 0.4965, 0.359], ["Sb", 0.125, 0.125, 0.3153], ["Sb", 0.375, 0.375, 0.3153], ["Sb", 0.125, 0.625, 0.3153], ["Sb", 0.375, 0.875, 0.3153], ["Sb", 0.625, 0.125, 0.3153], ["Sb", 0.875, 0.375, 0.3153], ["Sb", 0.625, 0.625, 0.3153], ["Sb", 0.875, 0.875, 0.3153], ["Ga", 0.0, 0.0, 0.2703], ["Ga", 0.25, 0.25, 0.2703], ["Ga", 0.0, 0.5, 0.2703], ["Ga", 0.25, 0.75, 0.2703], ["Ga", 0.5, 0.0, 0.2703], ["Ga", 0.75, 0.25, 0.2703], ["Ga", 0.5, 0.5, 0.2703], ["Ga", 0.75, 0.75, 0.2703], ["Sb", 0.125, 0.375, 0.2252], ["Sb", 0.375, 0.125, 0.2252], ["Sb", 0.125, 0.875, 0.2252], ["Sb", 0.375, 0.625, 0.2252], ["Sb", 0.625, 0.375, 0.2252], ["Sb", 0.875, 0.125, 0.2252], ["Sb", 0.625, 0.875, 0.2252], ["Sb", 0.875, 0.625, 0.2252], ["Ga", 0.0, 0.25, 0.1802], ["Ga", 0.25, 0.0, 0.1802], ["Ga", 0.0, 0.75, 0.1802], ["Ga", 0.25, 0.5, 0.1802], ["Ga", 0.5, 0.25, 0.1802], ["Ga", 0.75, 0.0, 0.1802], ["Ga", 0.5, 0.75, 0.1802], ["Ga", 0.75, 0.5, 0.1802], ["Sb", 0.125, 0.125, 0.1351], ["Sb", 0.375, 0.375, 0.1351], ["Sb", 0.125, 0.625, 0.1351], ["Sb", 0.375, 0.875, 0.1351], ["Sb", 0.625, 0.125, 0.1351], ["Sb", 0.875, 0.375, 0.1351], ["Sb", 0.625, 0.625, 0.1351], ["Sb", 0.875, 0.875, 0.1351], ["Ga", 0.0066, 0.9935, 0.0946], ["Ga", 0.2493, 0.2494, 0.0901], ["Ga", 0.9983, 0.5013, 0.0898], ["Ga", 0.2498, 0.7503, 0.0915], ["Ga", 0.5007, 0.0062, 0.0892], ["Ga", 0.7456, 0.2521, 0.0888], ["Ga", 0.5082, 0.4956, 0.0895], ["Ga", 0.7476, 0.7484, 0.0887], ["Sb", 0.1118, 0.3624, 0.0464], ["Sb", 0.3831, 0.1415, 0.0434], ["Sb", 0.1269, 0.8788, 0.0482], ["Sb", 0.3795, 0.6274, 0.0505], ["Sb", 0.6281, 0.3763, 0.0387], ["Sb", 0.8832, 0.1164, 0.0529], ["Sb", 0.6262, 0.8814, 0.0444], ["Sb", 0.8762, 0.6235, 0.0438], ["Ga", 0.022, 0.1987, 0.0028], ["Ga", 0.2557, 0.0044, 0.006], ["Ga", 0.9802, 0.7794, 0.0052], ["Ga", 0.2551, 0.485, 0.0137], ["Ga", 0.4582, 0.3084, 0.9936], ["Ga", 0.7947, 0.9745, 0.0061], ["Ga", 0.4663, 0.7833, 0.0064], ["Ga", 0.7593, 0.501, 0.9937], ["O", 0.59, 0.6522, 0.5634], ["O", 0.5632, 0.3666, 0.7494], ["O", 0.9327, 0.0989, 0.609], ["O", 0.2855, 0.837, 0.589], ["O", 0.9691, 0.1661, 0.5365], ["O", 0.1206, 0.3729, 0.7451], ["Ta", 0.1994, 0.6802, 0.8269], ["Ti", 0.0549, 0.4891, 0.7652], ["Ta", 0.7235, 0.8562, 0.8158], ["Ta", 0.8682, 0.82, 0.521], ["O", 0.5032, 0.3386, 0.5476], ["O", 0.3335, 0.6144, 0.8317], ["O", 0.5864, 0.9197, 0.8235], ["Ta", 0.8043, 0.3495, 0.6239], ["Ta", 0.3416, 0.8533, 0.9313], ["O", 0.4153, 0.505, 0.6185], ["Ta", 0.6146, 0.2315, 0.7748], ["O", 0.5625, 0.2217, 0.6184], ["O", 0.7027, 0.7352, 0.7851], ["Ti", 0.509, 0.7075, 0.6783], ["Ta", 0.469, 0.4566, 0.722], ["O", 0.1253, 0.6123, 0.7859], ["Ti", 0.6791, 0.6235, 0.5222], ["O", 0.088, 0.8413, 0.6202], ["Ti", 0.0363, 0.1788, 0.6339], ["O", 0.4361, 0.858, 0.6725], ["O", 0.4995, 0.7762, 0.953], ["Ti", 0.6604, 0.3424, 0.5373], ["O", 0.4788, 0.1755, 0.7857], ["O", 0.7768, 0.03, 0.9551], ["O", 0.4106, 0.5961, 0.6921], ["O", 0.22, 0.241, 0.5133], ["O", 0.7877, 0.4873, 0.7312], ["Ta", 0.3782, 0.4581, 0.8258], ["O", 0.4182, 0.1514, 0.6833], ["Ti", 0.3023, 0.5278, 0.6539], ["Ti", 0.8971, 0.4401, 0.9068], ["O", 0.8066, 0.4889, 0.6491], ["O", 0.9053, 0.9815, 0.5052], ["O", 0.0772, 0.0111, 0.8456], ["O", 0.1956, 0.2254, 0.6766], ["O", 0.0653, 0.7271, 0.9641], ["Ta", 0.2006, 0.1284, 0.9279], ["O", 0.2178, 0.4214, 0.828], ["O", 0.1067, 0.6296, 0.5759], ["O", 0.6108, 0.4453, 0.6042], ["Ti", 0.5477, 0.9899, 0.8698], ["O", 0.2262, 0.2798, 0.9218], ["O", 0.2214, 0.6935, 0.4957], ["O", 0.9413, 0.4412, 0.794], ["O", 0.2126, 0.5544, 0.9688], ["O", 0.9467, 0.321, 0.6244], ["Ta", 0.0952, 0.6926, 0.6243], ["Ta", 0.5353, 0.2719, 0.8941], ["O", 0.6943, 0.331, 0.809], ["O", 0.6909, 0.8564, 0.528], ["O", 0.8122, 0.4644, 0.866], ["O", 0.4399, 0.9152, 0.8957], ["O", 0.3756, 0.8684, 0.4747], ["O", 0.3242, 0.9976, 0.6299], ["Ta", 0.0184, 0.7091, 0.9136], ["Ta", 0.8742, 0.5751, 0.6887], ["O", 0.1495, 0.1308, 0.9862], ["O", 0.5701, 0.5767, 0.7336], ["O", 0.8097, 0.6785, 0.5353], ["O", 0.3676, 0.3492, 0.4696], ["O", 0.8787, 0.905, 0.5711], ["O", 0.4287, 0.3329, 0.8551], ["O", 0.9299, 0.1498, 0.8115], ["O", 0.3005, 0.4711, 0.8921], ["O", 0.4897, 0.5648, 0.9352], ["Ti", 0.2265, 0.3496, 0.5907], ["Ti", 0.8343, 0.0799, 0.7792], ["O", 0.0124, 0.7724, 0.52], ["O", 0.5118, 0.359, 0.6745], ["Ta", 0.1717, 0.3665, 0.878], ["O", 0.9036, 0.2163, 0.9693], ["O", 0.316, 0.6999, 0.9239], ["O", 0.9694, 0.1974, 0.6834], ["O", 0.3163, 0.4233, 0.6974], ["O", 0.6121, 0.4042, 0.8879], ["O", 0.8385, 0.0617, 0.7261], ["O", 0.9679, 0.6486, 0.6511], ["O", 0.6669, 0.609, 0.9774], ["O", 0.4663, 0.2622, 0.9416], ["O", 0.0362, 0.545, 0.4948], ["Ti", 0.6035, 0.6706, 0.9369], ["Ta", 0.3603, 0.083, 0.7623], ["O", 0.5288, 0.1368, 0.868], ["Ta", 0.6639, 0.5116, 0.8529], ["O", 0.0534, 0.4365, 0.8976], ["Ti", 0.2145, 0.9647, 0.85], ["O", 0.7659, 0.3055, 0.5735], ["O", 0.6942, 0.4786, 0.5228], ["O", 0.2744, 0.4402, 0.5482], ["O", 0.7273, 0.5356, 0.7984], ["Ta", 0.9897, 0.1354, 0.8617], ["O", 0.1017, 0.2445, 0.8559], ["O", 0.5156, 0.9274, 0.5828], ["O", 0.7238, 0.0748, 0.5572], ["O", 0.6651, 0.9731, 0.8969], ["O", 0.6026, 0.0305, 0.6698], ["O", 0.5211, 0.5161, 0.8295], ["O", 0.6532, 0.6312, 0.8849], ["O", 0.7943, 0.6836, 0.712], ["O", 0.3695, 0.4267, 0.9826], ["Ti", 0.4077, 0.8648, 0.6142], ["Ti", 0.2702, 0.0904, 0.6707], ["O", 0.7163, 0.7907, 0.9379], ["O", 0.6166, 0.6302, 0.6538], ["O", 0.1478, 0.0213, 0.56], ["O", 0.3815, 0.4523, 0.7702], ["O", 0.903, 0.2628, 0.8914], ["O", 0.6863, 0.2602, 0.4968], ["O", 0.9216, 0.5981, 0.9156], ["O", 0.1184, 0.6646, 0.8732], ["O", 0.0587, 0.1029, 0.9157], ["Ta", 0.5628, 0.1797, 0.6719], ["O", 0.353, 0.2964, 0.6073], ["Ta", 0.3962, 0.412, 0.5169], ["O", 0.6417, 0.1902, 0.7213], ["O", 0.216, 0.6537, 0.6547], ["O", 0.8821, 0.8724, 0.9817], ["Ti", 0.1017, 0.6518, 0.5197], ["O", 0.295, 0.2251, 0.7529], ["O", 0.6982, 0.1097, 0.7944], ["O", 0.5376, 0.0205, 0.4999], ["O", 0.6797, 0.2241, 0.9196], ["O", 0.2688, 0.0303, 0.7185], ["O", 0.3, 0.0228, 0.8057], ["O", 0.8252, 0.4308, 0.9521], ["O", 0.8654, 0.0577, 0.8886], ["O", 0.1342, 0.0547, 0.6429], ["Ti", 0.7023, 0.6162, 0.7511], ["Ti", 0.8367, 0.1942, 0.7041], ["O", 0.9437, 0.8373, 0.9057], ["Ti", 0.5368, 0.9278, 0.7025], ["O", 0.8796, 0.3748, 0.4712], ["O", 0.4753, 0.9869, 0.7455], ["O", 0.2214, 0.8755, 0.8965], ["Ti", 0.1868, 0.9518, 0.6031], ["Ta", 0.8186, 0.1705, 0.9268], ["O", 0.2879, 0.0107, 0.9518], ["O", 0.1276, 0.2387, 0.5927], ["Ta", 0.6119, 0.9726, 0.543], ["O", 0.2632, 0.0817, 0.8802], ["Ti", 0.4923, 0.3549, 0.617], ["O", 0.3409, 0.8589, 0.9906], ["O", 0.4558, 0.7172, 0.6241], ["Ti", 0.8045, 0.4041, 0.7784], ["O", 0.8379, 0.9375, 0.7948], ["O", 0.1031, 0.0858, 0.4794], ["O", 0.2158, 0.8254, 0.8192], ["O", 0.6407, 0.6514, 0.4689], ["Ti", 0.1161, 0.1415, 0.5275], ["O", 0.4727, 0.5322, 0.4999], ["O", 0.5947, 0.7962, 0.7122], ["O", 0.995, 0.543, 0.7205], ["O", 0.8324, 0.812, 0.468], ["Ta", 0.3383, 0.5496, 0.9365], ["Ti", 0.2293, 0.3101, 0.7179], ["O", 0.1963, 0.4473, 0.6301], ["Ta", 0.8792, 0.0553, 0.5581], ["O", 0.8277, 0.2707, 0.7508], ["Ti", 0.5501, 0.5895, 0.6085], ["Ta", 0.7974, 0.8979, 0.9179], ["O", 0.7482, 0.248, 0.6605], ["O", 0.7776, 0.8235, 0.8637]]}, "structure_after_r2scan": {"lattice_angstrom": [[12.272, 0.0, 0.0], [0.0, 12.272, 0.0], [0.0, 0.0, 34.054]], "sites_fractional": [["Ga", 0.9847, 0.003, 0.4531], ["Ga", 0.2578, 0.2518, 0.4548], ["Ga", 0.9752, 0.4716, 0.4514], ["Ga", 0.2725, 0.7744, 0.4529], ["Ga", 0.466, 0.9651, 0.452], ["Ga", 0.7731, 0.2891, 0.4487], ["Ga", 0.5281, 0.5537, 0.4466], ["Ga", 0.7378, 0.7364, 0.4333], ["Sb", 0.1269, 0.3715, 0.4088], ["Sb", 0.3688, 0.1173, 0.409], ["Sb", 0.1131, 0.8694, 0.4102], ["Sb", 0.3715, 0.6363, 0.404], ["Sb", 0.6199, 0.386, 0.4069], ["Sb", 0.8674, 0.1301, 0.4071], ["Sb", 0.6137, 0.881, 0.4022], ["Sb", 0.8776, 0.6088, 0.4007], ["Ga", 0.0015, 0.2487, 0.362], ["Ga", 0.2408, 0.9941, 0.363], ["Ga", 0.9998, 0.7474, 0.3608], ["Ga", 0.2494, 0.4973, 0.3618], ["Ga", 0.496, 0.2479, 0.3633], ["Ga", 0.7499, 0.0023, 0.3605], ["Ga", 0.4983, 0.7505, 0.358], ["Ga", 0.7449, 0.4943, 0.358], ["Sb", 0.125, 0.125, 0.3153], ["Sb", 0.375, 0.375, 0.3153], ["Sb", 0.125, 0.625, 0.3153], ["Sb", 0.375, 0.875, 0.3153], ["Sb", 0.625, 0.125, 0.3153], ["Sb", 0.875, 0.375, 0.3153], ["Sb", 0.625, 0.625, 0.3153], ["Sb", 0.875, 0.875, 0.3153], ["Ga", 0.0, 0.0, 0.2703], ["Ga", 0.25, 0.25, 0.2703], ["Ga", 0.0, 0.5, 0.2703], ["Ga", 0.25, 0.75, 0.2703], ["Ga", 0.5, 0.0, 0.2703], ["Ga", 0.75, 0.25, 0.2703], ["Ga", 0.5, 0.5, 0.2703], ["Ga", 0.75, 0.75, 0.2703], ["Sb", 0.125, 0.375, 0.2252], ["Sb", 0.375, 0.125, 0.2252], ["Sb", 0.125, 0.875, 0.2252], ["Sb", 0.375, 0.625, 0.2252], ["Sb", 0.625, 0.375, 0.2252], ["Sb", 0.875, 0.125, 0.2252], ["Sb", 0.625, 0.875, 0.2252], ["Sb", 0.875, 0.625, 0.2252], ["Ga", 0.0, 0.25, 0.1802], ["Ga", 0.25, 0.0, 0.1802], ["Ga", 0.0, 0.75, 0.1802], ["Ga", 0.25, 0.5, 0.1802], ["Ga", 0.5, 0.25, 0.1802], ["Ga", 0.75, 0.0, 0.1802], ["Ga", 0.5, 0.75, 0.1802], ["Ga", 0.75, 0.5, 0.1802], ["Sb", 0.125, 0.125, 0.1351], ["Sb", 0.375, 0.375, 0.1351], ["Sb", 0.125, 0.625, 0.1351], ["Sb", 0.375, 0.875, 0.1351], ["Sb", 0.625, 0.125, 0.1351], ["Sb", 0.875, 0.375, 0.1351], ["Sb", 0.625, 0.625, 0.1351], ["Sb", 0.875, 0.875, 0.1351], ["Ga", 0.0017, 0.9998, 0.094], ["Ga", 0.2498, 0.2474, 0.0892], ["Ga", 0.9989, 0.5012, 0.0897], ["Ga", 0.2506, 0.749, 0.0915], ["Ga", 0.5031, 0.006, 0.0879], ["Ga", 0.7449, 0.2514, 0.0882], ["Ga", 0.5079, 0.4958, 0.0889], ["Ga", 0.7514, 0.7473, 0.0887], ["Sb", 0.111, 0.3621, 0.0451], ["Sb", 0.3832, 0.14, 0.0401], ["Sb", 0.1261, 0.8816, 0.0495], ["Sb", 0.3761, 0.6231, 0.0479], ["Sb", 0.6317, 0.3788, 0.0372], ["Sb", 0.8802, 0.1181, 0.0485], ["Sb", 0.6313, 0.8785, 0.0424], ["Sb", 0.8836, 0.6287, 0.0422], ["Ga", 0.014, 0.2113, 0.9989], ["Ga", 0.2701, 0.9832, 0.0066], ["Ga", 0.9918, 0.7812, 0.0021], ["Ga", 0.2505, 0.4837, 0.0101], ["Ga", 0.464, 0.3075, 0.992], ["Ga", 0.798, 0.9691, 0.0026], ["Ga", 0.4778, 0.7713, 0.0051], ["Ga", 0.7667, 0.5072, 0.9938], ["O", 0.6043, 0.6429, 0.5618], ["O", 0.5805, 0.356, 0.7453], ["O", 0.938, 0.0926, 0.6053], ["O", 0.2926, 0.8255, 0.5888], ["O", 0.9811, 0.1545, 0.5327], ["O", 0.1325, 0.3636, 0.7412], ["Ta", 0.2137, 0.669, 0.8224], ["Ti", 0.0671, 0.4778, 0.7628], ["Ta", 0.7175, 0.8362, 0.8166], ["Ta", 0.8709, 0.8163, 0.5161], ["O", 0.5136, 0.3406, 0.5462], ["O", 0.3461, 0.5995, 0.83], ["O", 0.5871, 0.9115, 0.8251], ["Ta", 0.8027, 0.3479, 0.6209], ["Ta", 0.3369, 0.8381, 0.9319], ["O", 0.4303, 0.4992, 0.6152], ["Ta", 0.6296, 0.2189, 0.7709], ["O", 0.5694, 0.2131, 0.614], ["O", 0.6835, 0.7108, 0.7898], ["Ti", 0.5244, 0.7007, 0.6764], ["Ta", 0.4824, 0.4478, 0.7205], ["O", 0.1387, 0.6009, 0.7809], ["Ti", 0.6865, 0.6166, 0.5183], ["O", 0.0947, 0.8397, 0.6195], ["Ti", 0.0383, 0.175, 0.6298], ["O", 0.4429, 0.8475, 0.671], ["O", 0.4986, 0.7688, 0.9502], ["Ti", 0.6689, 0.3352, 0.5334], ["O", 0.4928, 0.1671, 0.7833], ["O", 0.7886, 0.0225, 0.9504], ["O", 0.4259, 0.5887, 0.6894], ["O", 0.2214, 0.2292, 0.5073], ["O", 0.7983, 0.4801, 0.7301], ["Ta", 0.391, 0.4465, 0.8244], ["O", 0.4253, 0.1419, 0.6787], ["Ti", 0.3174, 0.5271, 0.6513], ["Ti", 0.9227, 0.4899, 0.909], ["O", 0.8197, 0.484, 0.649], ["O", 0.9021, 0.9795, 0.5006], ["O", 0.0831, 0.9868, 0.8402], ["O", 0.2087, 0.2227, 0.6739], ["O", 0.1001, 0.7561, 0.9644], ["Ta", 0.187, 0.115, 0.9274], ["O", 0.2299, 0.4009, 0.8221], ["O", 0.1072, 0.6317, 0.5746], ["O", 0.6298, 0.437, 0.6049], ["Ti", 0.5453, 0.9753, 0.8721], ["O", 0.2258, 0.2608, 0.9134], ["O", 0.2233, 0.6873, 0.4934], ["O", 0.9543, 0.4255, 0.7912], ["O", 0.2054, 0.5381, 0.9628], ["O", 0.9445, 0.3147, 0.621], ["Ta", 0.1043, 0.6914, 0.6236], ["Ta", 0.5478, 0.2618, 0.8925], ["O", 0.7109, 0.3121, 0.8059], ["O", 0.6963, 0.8482, 0.5244], ["O", 0.8267, 0.4919, 0.8692], ["O", 0.4244, 0.9005, 0.8933], ["O", 0.3736, 0.8665, 0.4714], ["O", 0.3314, 0.9886, 0.6287], ["Ta", 0.0718, 0.7453, 0.9116], ["Ta", 0.8842, 0.5716, 0.6884], ["O", 0.1385, 0.1433, 0.9805], ["O", 0.5835, 0.5678, 0.7301], ["O", 0.819, 0.6704, 0.5284], ["O", 0.3777, 0.3427, 0.469], ["O", 0.8874, 0.9011, 0.5665], ["O", 0.4431, 0.323, 0.8531], ["O", 0.938, 0.1109, 0.8006], ["O", 0.3021, 0.4547, 0.8874], ["O", 0.4861, 0.5588, 0.929], ["Ti", 0.2343, 0.3462, 0.5901], ["Ti", 0.837, 0.0409, 0.7712], ["O", 0.0169, 0.7732, 0.5141], ["O", 0.5216, 0.3469, 0.6711], ["Ta", 0.1706, 0.3464, 0.8704], ["O", 0.9091, 0.2209, 0.9593], ["O", 0.3112, 0.6875, 0.9245], ["O", 0.9769, 0.1917, 0.6802], ["O", 0.3311, 0.4186, 0.6938], ["O", 0.6282, 0.3943, 0.8844], ["O", 0.8407, 0.0482, 0.7182], ["O", 0.9784, 0.6486, 0.6517], ["O", 0.6607, 0.5987, 0.9742], ["O", 0.4787, 0.2619, 0.9398], ["O", 0.0371, 0.5446, 0.4929], ["Ti", 0.6021, 0.6639, 0.9338], ["Ta", 0.37, 0.0771, 0.7606], ["O", 0.5309, 0.1228, 0.8689], ["Ta", 0.6758, 0.5079, 0.8524], ["O", 0.0537, 0.4199, 0.8902], ["Ti", 0.2202, 0.9519, 0.8474], ["O", 0.7737, 0.2997, 0.5698], ["O", 0.6987, 0.4713, 0.5169], ["O", 0.2768, 0.4305, 0.546], ["O", 0.7415, 0.5181, 0.7975], ["Ta", 0.9875, 0.1144, 0.8531], ["O", 0.101, 0.2245, 0.8471], ["O", 0.5197, 0.9171, 0.5805], ["O", 0.7264, 0.0675, 0.5538], ["O", 0.66, 0.9516, 0.8992], ["O", 0.6069, 0.019, 0.6643], ["O", 0.5351, 0.5009, 0.8254], ["O", 0.646, 0.6318, 0.8804], ["O", 0.805, 0.6774, 0.7151], ["O", 0.3683, 0.4208, 0.9789], ["Ti", 0.4156, 0.8552, 0.6129], ["Ti", 0.2763, 0.0844, 0.669], ["O", 0.7259, 0.7743, 0.9345], ["O", 0.6346, 0.6273, 0.6517], ["O", 0.1663, 0.0133, 0.5574], ["O", 0.3959, 0.4429, 0.7673], ["O", 0.8995, 0.2307, 0.8764], ["O", 0.6896, 0.2514, 0.4933], ["O", 0.9721, 0.6262, 0.917], ["O", 0.1303, 0.6562, 0.8666], ["O", 0.0503, 0.0894, 0.9093], ["Ta", 0.5701, 0.1691, 0.6675], ["O", 0.3622, 0.2915, 0.605], ["Ta", 0.4026, 0.4096, 0.5156], ["O", 0.647, 0.1759, 0.7168], ["O", 0.231, 0.6519, 0.6513], ["O", 0.8862, 0.8658, 0.9774], ["Ti", 0.1029, 0.6507, 0.5177], ["O", 0.3138, 0.2216, 0.7491], ["O", 0.7081, 0.0904, 0.7872], ["O", 0.5403, 0.011, 0.4978], ["O", 0.6899, 0.2119, 0.9144], ["O", 0.2757, 0.0252, 0.7168], ["O", 0.3053, 0.0203, 0.8036], ["O", 0.8512, 0.4567, 0.9529], ["O", 0.8646, 0.0327, 0.8812], ["O", 0.1421, 0.0529, 0.6397], ["Ti", 0.7126, 0.6045, 0.7517], ["Ti", 0.8428, 0.1855, 0.6994], ["O", 0.9621, 0.8434, 0.9041], ["Ti", 0.5434, 0.9217, 0.6995], ["O", 0.8811, 0.3707, 0.4681], ["O", 0.4823, 0.9797, 0.743], ["O", 0.2029, 0.8488, 0.8967], ["Ti", 0.1962, 0.9468, 0.6018], ["Ta", 0.8295, 0.1574, 0.9191], ["O", 0.2649, 0.9884, 0.9512], ["O", 0.1329, 0.2385, 0.5918], ["Ta", 0.6158, 0.9634, 0.5403], ["O", 0.2609, 0.0583, 0.8804], ["Ti", 0.5029, 0.3476, 0.6145], ["O", 0.3532, 0.8537, 0.9902], ["O", 0.4707, 0.7091, 0.6223], ["Ti", 0.8165, 0.3914, 0.7758], ["O", 0.8239, 0.8984, 0.7845], ["O", 0.1083, 0.0643, 0.4749], ["O", 0.2377, 0.814, 0.8164], ["O", 0.6419, 0.6493, 0.4666], ["Ti", 0.1255, 0.1246, 0.5213], ["O", 0.4702, 0.5337, 0.4982], ["O", 0.6077, 0.7935, 0.7091], ["O", 0.006, 0.5308, 0.7179], ["O", 0.8382, 0.812, 0.4629], ["Ta", 0.3371, 0.5301, 0.9331], ["Ti", 0.2449, 0.3064, 0.7149], ["O", 0.2092, 0.4463, 0.6286], ["Ta", 0.8825, 0.0503, 0.5539], ["O", 0.8302, 0.2653, 0.7441], ["Ti", 0.5664, 0.5824, 0.6071], ["Ta", 0.809, 0.885, 0.9169], ["O", 0.7526, 0.2396, 0.6563], ["O", 0.7908, 0.8156, 0.8621]]}, "definitions": "The barrier for holes is the channel's valence edge less the insulator's, and that for electrons is the insulator's conduction edge less the channel's. By our own rule, the glass's valence edge passes over one filled level for every 20 anions, which in oxides usually puts it 0.2 to 0.7 eV under the highest, and with nitrogen can put it further. Its conduction edge passes over up to as many empty levels that are spread over fewer than ten atoms.", "run_times": ["r²SCAN and HSE06 on the channel's crystal in our DFT code (8 atoms): 64 s on 16 vCPUs (AMD EPYC).", "melt, quench and vibrations of the glass with PET-MAD, 6 runs (104 atoms): 1,567 to 2,513 s each on 4 vCPUs (AMD EPYC).", "r²SCAN relaxation of the glass in our DFT code, 6 runs (104 atoms): 155 to 322 s each on 16 vCPUs (AMD EPYC, Intel Xeon).", "levels of the glass in our DFT code, once with HSE06 and twice with dielectric-dependent PBE0, 6 runs (104 atoms): 269 to 443 s each on 16 vCPUs (AMD EPYC, Intel Xeon).", "melt and quench of the insulator on the channel with PET-MAD, 10 runs (256 atoms): 718 to 1,366 s each on 16 vCPUs (AMD EPYC, Intel Xeon).", "r²SCAN relaxation of the stack in our DFT code, 10 runs (256 atoms): 258 to 1,908 s each on 16 vCPUs (AMD EPYC, Intel Xeon)."]}